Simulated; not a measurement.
{"formula": "AlPO4·2H2O", "space_group": "P2_1/c", "property": "a calculation that gave no result", "of": {"calculation": "Bader's analysis"}, "method": {"name": "Bader's analysis, for the crystal as relaxed in r²SCAN", "program": "dft"}, "notes": ["The remaining notes are on the crystal's structure and ground state.", "The gap in r²SCAN is typically 20 to 30% too narrow, by our tests."], "structure": {"cell": {"a": 5.167, "b": 9.56, "c": 9.816, "beta": 121}, "sites": [["Al", "4e", 0.102, 0.1769, 0.1971], ["H", "4e", 0.1158, 0.04, 0.7721], ["H", "4e", 0.2944, 0.1657, 0.5004], ["H", "4e", 0.394, 0.5638, 0.322], ["H", "4e", 0.4364, 0.6698, 0.0292], ["P", "4e", 0.2733, 0.6446, 0.682], ["O", "4e", 0.09, 0.6754, 0.7625], ["O", "4e", 0.1296, 0.7163, 0.5193], ["O", "4e", 0.189, 0.557, 0.3044], ["O", "4e", 0.2837, 0.0155, 0.1674], ["O", "4e", 0.3522, 0.1422, 0.4228], ["O", "4e", 0.4053, 0.2027, 0.7124]], "relaxed_in": "r²SCAN", "starting_structure": "a measured one from the Crystallography Open Database"}, "ground_state": {"method": "r²SCAN", "program": "dft", "energy_above_hull_meV_per_atom": 0, "magnetic_order": "none"}, "notes_on_the_results": {"notes": ["The DFT code has no result, since this run didn't finish."]}, "run_times": {"this_calculation": ["r²SCAN single point with Bader charges, stopped by an error, 3 runs (48 atoms, 108 k-points): 2.2 to 3.7 min each on 16 vCPUs (AMD EPYC), summing to 9.1 min."]}}